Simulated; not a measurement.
{"formula": "Ba6IrAu3", "space_group": "P2_1/c", "property": "Mössbauer parameters", "of": {"nucleus": "193Ir"}, "method": {"name": "r²SCAN", "program": "dft", "known_error": "These runs use's own PAW data, which differ from the ground state's."}, "notes": ["Spin–orbit coupling is left out, which can move the gradients at and beside Ir and Au. In our tests it moved some heavy elements' by next to nothing, and Bi's in Bi₂Se₃ by over half."], "structure": {"cell": {"a": 7.931, "b": 8.618, "c": 13.738, "beta": 122.19}, "sites": [["Ba", "4e", 0.0891, 0.0551, 0.2401], ["Ba", "4e", 0.2454, 0.6966, 0.0786], ["Ba", "4e", 0.3723, 0.1724, 0.0632], ["Ir", "2a", 0, 0, 0], ["Au", "2d", 0.5, 0, 0.5], ["Au", "4e", 0.3113, 0.1046, 0.7659]], "relaxed_in": "r²SCAN", "starting_structure": "a calculated one from the Alexandria database"}, "values": {"sites": {"Ir": {"isomer_shift_mm_per_s": 3.26, "quadrupole_splitting_mm_per_s": -0.54, "Vzz_1e21_V_per_m2": -3.44, "asymmetry": 0.39, "Vzz_axis": "at 64° to its shortest bond (to Ba)"}}}, "ground_state": {"method": "r²SCAN", "program": "dft", "energy_above_hull_meV_per_atom": null, "magnetic_order": "none"}, "notes_on_the_results": {"notes": ["The parameters are for atoms at rest. Velocities are for the γ ray of 73 keV. The splitting has the sign of eQVzz, for the ground level's tabulated quadrupole moment Q of +751 mb (Stone, IAEA, INDC(NDS)-0833, 2021).", "By Löwdin's projections in the DFT code, Ir's d orbitals hold 8.34 electrons, and dxy + dx²−y² − (dxz + dyz)/2 − dz² is 0.00, with z along the axis of Vzz. These counts move charge from anions to cations, so they compare only between sites with like neighbours, and to about 0.03 electron. A positive imbalance makes Vzz more positive, but uneven p orbitals, which aren't counted, often outweigh it.", "The isomer shift is against Ir metal, from the density at the nucleus by a straight line that is fitted to the measured shifts of 7 sites. So few sites make the known error itself unsure, and five of them are complex ions, which we calculated in salts of our own choice.", "The remaining notes are on the crystal's structure and ground state.", "We don't give the energy above the hull, which is in doubt."]}, "run_times": {"this_property": ["r²SCAN single point with electric field gradients (20 atoms, 252 k-points): 71 s on 16 vCPUs (Intel Xeon).", "r²SCAN single point with electric field gradients on a coarser k-mesh as a check (20 atoms, 120 k-points): 4.8 min on 4 vCPUs (Intel Xeon).", "r²SCAN single point (20 atoms, 120 k-points): 71 s on 16 vCPUs (Intel Xeon).", "Together these used 57 vCPU-minutes."]}}